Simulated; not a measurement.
{"material": "SrZr₀.₂₅Sn₀.₇₅O₃/Ba₀.₅Pb₀.₅ZrO₃ on Ba₀.₅Pb₀.₅ZrO₃(001)", "family": "junctions of perovskite oxides", "design": {"substrate": "Ba0.5Pb0.5ZrO3", "face": "001", "first": "SrZr0.25Sn0.75O3", "second": "Ba0.5Pb0.5ZrO3"}, "junction": "SrZr₀.₂₅Sn₀.₇₅O₃/Ba₀.₅Pb₀.₅ZrO₃ on Ba₀.₅Pb₀.₅ZrO₃(001)", "structure": "perovskite", "substrate": "Ba₀.₅Pb₀.₅ZrO₃", "face": "(001)", "method": {"program": "dft", "version": "0.2.0 for most permittivities and relaxations of superlattices", "settings": "PAW at 520 eV. Each layer is relaxed in r²SCAN as a strained bulk crystal. Its band edges are those of a dielectric-dependent hybrid, which is PBE0 with its share of exact exchange set once to the inverse of the layer's electronic permittivity in r²SCAN. r²SCAN adds the shifts from a finer k-mesh and from spin–orbit coupling. The potentials at the atoms of an r²SCAN superlattice line up the two layers, whose middles are held while the interfaces relax, and the barriers are the mean of its two interfaces'."}, "check_against_measurements": {"summary": "The barrier for holes was compared with five measured junctions (Schafranek et al., 2011; Treske et al., 2015; Baniecki et al., 2017; Kim et al., 2019; Hoffmann et al., 2026), which are too few for a verdict. Two of the five are photoemission values that their authors think 0.3 and 0.4 eV too small, and two more junctions were left out since laboratories disagree. Its mean error was 0.58 eV in a value, more than the measured values' mean size of 0.34 eV, and 0.43 eV in a change between two junctions, which beats predicting no change (0.73 eV) only through one of the five. Two barriers calculated as 1.1 eV were measured as 0.16 and 0.30 eV, and one calculated as −0.54 eV as 0.15 eV. HSE06, which hadn't been chosen beforehand, did better on the same five, with 0.37 eV in a value and 0.16 eV in a change. The barrier for electrons did worse than predicting no change, with a mean error of 1.2 eV on six junctions, whose values were derived from valence offsets and gaps, or from tunnelling fits that their authors call underestimates (Kim et al., 2017 and 2019; Cho et al., 2021). Alloys and the gaps are unchecked.", "properties": {"barrier for holes": {"bar": "missed, with too few cases, an error in a change of 0.43 eV, against a bar of 0.35 and 0.73 for predicting no change, and an error in a value of 0.58 eV, against a bar of 0.17", "least_change_taken_as_resolved": "0.75 eV"}}, "failed": {"barrier for electrons": "an error in a change of 0.83 eV, against a bar of 0.13 and 0.27 for predicting no change"}}, "warnings": "An alloy is one small ordered cell, the interfaces are undoped, and the atoms don't vibrate. Whether a layer could be grown, or would relax its strain, separate or take another structure, is untested. Each bulk layer keeps a centre of inversion, so a ferroelectric is calculated unpolarised. The superlattice's free planes can polarise. In five junctions with a titanate, barring their moves in the plane changed the r²SCAN line-up by up to 0.05 eV. Relaxed in the DFT code's r²SCAN, eleven alloys' lattice constants lay from 0.1% below to 0.8% above the interpolated ones, so an alloy's strains can be out by that much. Two B cations in equal amounts are in rock-salt order, whose gap may be far from a random alloy's. The layers share an AO plane at one interface and a BO₂ plane at the other, and the barriers are the mean of the two. Those planes leave no charge even where the cations' valences differ, so any electron gas is left out.", "definitions": "The barrier for electrons is the second layer's conduction edge less the first's, and that for holes is the first's valence edge less the second's. Of the four methods, the last is the result, and the only one that the check against measurements speaks of. The substrate only sets the lattice in the plane. Strain is positive under tension, against a lattice that in an alloy is interpolated linearly between calculated ones.", "barriers_from_the_first_layer_into_the_second_eV": {"r²SCAN": {"electrons": 0.613, "holes": -0.399}, "HSE06": {"electrons": 0.725, "holes": -0.704}, "dielectric-dependent hybrid": {"electrons": 0.576, "holes": -0.976}, "that hybrid with spin–orbit coupling": {"electrons": 0.439, "holes": -0.979}}, "calculated_alignment": "staggered (type II)", "layers": [{"material": "SrZr₀.₂₅Sn₀.₇₅O₃", "is_an_ordered_model_of_an_alloy": true, "strains_along_the_cell_vectors_in_the_plane_percent": [2.63, 2.63], "principal_strains_in_the_plane_percent": [2.63, 2.63], "strain_along_the_growth_percent": -1.72, "mean_bonds_A": {"Zr–O": 2.105, "Sn–O": 2.086}, "mean_B_O_B_angles_degrees": {"in the plane": 160.8, "across the plane": 155.2}, "electronic_permittivity_r2scan": 4.05, "share_of_exact_exchange": 0.247, "orbitals_of_the_edges_r2scan": {"valence": {"O 2p": 0.993}, "conduction": {"O 2s": 0.217, "O 2p": 0.22, "Zr 5s": 0.028, "Zr 4d": 0.007, "Sn 5s": 0.401, "Sr 4s": 0.008, "Sr 5s": 0.113}}, "gap_eV": {"r²SCAN": 3.277, "HSE06": 4.216, "dielectric-dependent hybrid": 4.923, "that hybrid with spin–orbit coupling": 4.928}, "structure_before_relaxing_A": {"symbols": ["O", "O", "O", "O", "O", "O", "O", "O", "O", "O", "O", "O", "Zr", "Sn", "Sn", "Sn", "Sr", "Sr", "Sr", "Sr"], "cell": [[5.896, 0.0, 0.0], [0.0, 5.896, 0.0], [0.0, 0.0, 7.999501]], "positions": [[1.3266, 1.6214, -0.199979], [4.2746, 1.3266, 0.199979], [1.6214, 4.5694, -0.199979], [4.5694, 4.2746, 0.199979], [0.294812, 0.0, 1.999875], [2.653188, 2.948, 1.999875], [1.3266, 1.6214, 4.19973], [4.2746, 1.3266, 3.799771], [1.6214, 4.5694, 4.19973], [4.5694, 4.2746, 3.799771], [-0.294812, 0.0, 5.999626], [3.242812, 2.948, 5.999626], [0.0, 0.0, 0.0], [2.948, 2.948, 0.0], [0.0, 0.0, 3.999751], [2.948, 2.948, 3.999751], [2.948, 0.0, 1.999875], [0.0, 2.948, 1.999875], [2.948, 0.0, 5.999626], [0.0, 2.948, 5.999626]]}, "structure_after_relaxing_A": {"symbols": ["O", "O", "O", "O", "O", "O", "O", "O", "O", "O", "O", "O", "Zr", "Sn", "Sn", "Sn", "Sr", "Sr", "Sr", "Sr"], "cell": [[5.896, 0.0, 0.0], [0.0, 5.896, 0.0], [-0.001726, 0.020046, 7.984844]], "positions": [[1.351433, 1.633586, 7.705796], [4.279641, 1.350385, 0.286602], [1.614632, 4.565661, 7.698242], [4.542841, 4.28246, 0.279048], [0.409196, 0.078235, 2.021679], [2.499445, 3.057853, 2.004035], [1.33441, 1.626771, 4.294967], [4.276101, 1.345327, 3.679367], [1.618173, 4.570719, 4.305477], [4.559863, 4.289275, 3.689877], [5.485077, -0.058189, 5.963165], [3.394828, 2.858193, 5.980809], [0.0, 0.0, 0.0], [2.948, 2.948, 0.0], [-0.000863, 0.010023, 3.992422], [2.947137, 2.958023, 3.992422], [2.971325, -0.143775, 2.012702], [-0.039903, 2.81818, 2.014028], [2.922949, 0.163821, 5.972142], [0.038176, 3.097866, 5.970816]]}}, {"material": "Ba₀.₅Pb₀.₅ZrO₃", "is_an_ordered_model_of_an_alloy": true, "strains_along_the_cell_vectors_in_the_plane_percent": [0.0, 0.0], "principal_strains_in_the_plane_percent": [0.0, 0.0], "strain_along_the_growth_percent": 0.57, "mean_bonds_A": {"Zr–O": 2.106}, "mean_B_O_B_angles_degrees": {"in the plane": 166.5, "across the plane": 163.1}, "electronic_permittivity_r2scan": 5.12, "share_of_exact_exchange": 0.195, "orbitals_of_the_edges_r2scan": {"valence": {"O 2p": 0.791, "Pb 6s": 0.2}, "conduction": {"O 2s": 0.007, "O 2p": 0.02, "Zr 4d": 0.905, "Pb 6p": 0.067}}, "gap_eV": {"r²SCAN": 3.491, "HSE06": 4.238, "dielectric-dependent hybrid": 4.523, "that hybrid with spin–orbit coupling": 4.388}, "structure_before_relaxing_A": {"symbols": ["O", "O", "O", "O", "O", "O", "O", "O", "O", "O", "O", "O", "Zr", "Zr", "Zr", "Zr", "Ba", "Pb", "Ba", "Pb"], "cell": [[5.896, 0.0, 0.0], [0.0, 5.896, 0.0], [0.0, 0.0, 8.339]], "positions": [[1.3266, 1.6214, -0.208455], [4.2746, 1.3266, 0.208455], [1.6214, 4.5694, -0.208455], [4.5694, 4.2746, 0.208455], [0.294828, 0.0, 2.08475], [2.653172, 2.948, 2.08475], [1.3266, 1.6214, 4.377955], [4.2746, 1.3266, 3.961045], [1.6214, 4.5694, 4.377955], [4.5694, 4.2746, 3.961045], [-0.294828, 0.0, 6.25425], [3.242828, 2.948, 6.25425], [0.0, 0.0, 0.0], [2.948, 2.948, 0.0], [0.0, 0.0, 4.1695], [2.948, 2.948, 4.1695], [2.948, 0.0, 2.08475], [0.0, 2.948, 2.08475], [2.948, 0.0, 6.25425], [0.0, 2.948, 6.25425]]}, "structure_after_relaxing_A": {"symbols": ["O", "O", "O", "O", "O", "O", "O", "O", "O", "O", "O", "O", "Zr", "Zr", "Zr", "Zr", "Ba", "Pb", "Ba", "Pb"], "cell": [[5.896, 0.0, 0.0], [0.0, 5.896, 0.0], [0.0, 0.0, 8.386213]], "positions": [[1.345693, 1.602285, 8.161794], [4.277226, 1.329272, -0.000574], [1.618774, 4.566728, 8.386787], [4.550307, 4.293715, 0.22442], [0.148348, 0.273035, 2.096553], [2.67568, 2.798966, 2.096553], [1.345693, 1.602285, 4.417526], [4.277226, 1.329272, 4.19368], [1.618774, 4.566728, 4.192533], [4.550307, 4.293715, 3.968687], [5.747652, -0.273035, 6.28966], [3.22032, 3.097034, 6.28966], [0.0, 0.0, 0.0], [2.948, 2.948, 0.0], [0.0, 0.0, 4.193107], [2.948, 2.948, 4.193107], [2.993153, -0.044964, 2.096553], [0.171545, 2.777278, 2.096553], [2.902847, 0.044964, 6.28966], [-0.171545, 3.118722, 6.28966]]}}], "superlattice": {"thicknesses_A": {"Ba₀.₅Pb₀.₅ZrO₃": 23.1, "SrZr₀.₂₅Sn₀.₇₅O₃": 26.0}, "atoms_held": [1, 3, 6, 8, 11, 14, 17, 20, 23, 26, 29, 31, 34, 36, 39, 42, 45, 48, 51, 53, 56, 59, 63, 66, 70, 73, 76, 79, 82, 85, 89, 92, 95, 98, 102, 105, 108, 111, 115, 118], "structure_before_relaxing_A": {"symbols": ["O", "O", "O", "O", "O", "O", "O", "O", "O", "O", "O", "O", "O", "O", "O", "O", "O", "O", "O", "O", "O", "O", "O", "O", "O", "O", "O", "O", "O", "O", "O", "O", "O", "Zr", "Zr", "Zr", "Zr", "Zr", "Zr", "Zr", "Zr", "Zr", "Zr", "Zr", "Ba", "Ba", "Ba", "Pb", "Pb", "Pb", "Ba", "Ba", "Pb", "Pb", "Pb", "O", "O", "O", "O", "O", "O", "O", "O", "O", "O", "O", "O", "O", "O", "O", "O", "O", "O", "O", "O", "O", "O", "O", "O", "O", "O", "O", "O", "O", "O", "O", "O", "O", "O", "O", "O", "O", "O", "O", "Zr", "Zr", "Zr", "Sn", "Sn", "Sn", "Sn", "Sn", "Sn", "Sn", "Sn", "Sn", "Sn", "Sr", "Sr", "Sr", "Sr", "Sr", "Sr", "Sr", "Sr", "Sr", "Sr", "Sr", "Sr", "Sr"], "cell": [[5.896, 0.0, 0.0], [0.0, 5.896, 0.0], [-0.00561, 0.06515, 49.012829]], "positions": [[1.340083, 1.667434, 48.78841], [1.345693, 1.602285, 8.161794], [1.345693, 1.602285, 16.548007], [4.277226, 1.329272, 8.385639], [4.277226, 1.329272, 16.771852], [1.618774, 4.566728, 0.000574], [1.618774, 4.566728, 8.386787], [1.618774, 4.566728, 16.773], [4.550307, 4.293715, 8.610633], [4.550307, 4.293715, 16.996846], [0.148348, 0.273035, 2.096553], [0.148348, 0.273035, 10.482766], [0.148348, 0.273035, 18.868979], [2.67568, 2.798966, 2.096553], [2.67568, 2.798966, 10.482766], [2.67568, 2.798966, 18.868979], [1.345693, 1.602285, 4.417526], [1.345693, 1.602285, 12.803739], [1.345693, 1.602285, 21.189952], [4.277226, 1.329272, 4.19368], [4.277226, 1.329272, 12.579893], [4.277226, 1.329272, 20.966106], [1.618774, 4.566728, 4.192533], [1.618774, 4.566728, 12.578746], [1.618774, 4.566728, 20.964959], [4.550307, 4.293715, 3.968687], [4.550307, 4.293715, 12.3549], [4.550307, 4.293715, 20.741113], [5.747652, 5.622965, 6.28966], [5.747652, 5.622965, 14.675873], [3.22032, 3.097034, 6.28966], [3.22032, 3.097034, 14.675873], [3.22032, 3.097034, 23.062086], [-0.0, -0.0, -0.0], [-0.0, 5.896, 8.386213], [-0.0, 5.896, 16.772426], [2.948, 2.948, 8.386213], [2.948, 2.948, 16.772426], [-0.0, 5.896, 4.193107], [-0.0, 5.896, 12.57932], [-0.0, 5.896, 20.965533], [2.948, 2.948, 4.193107], [2.948, 2.948, 12.57932], [2.948, 2.948, 20.965533], [2.993153, 5.851036, 2.096553], [2.993153, 5.851036, 10.482766], [2.993153, 5.851036, 18.868979], [0.171545, 2.777278, 2.096553], [0.171545, 2.777278, 10.482766], [0.171545, 2.777278, 18.868979], [2.902847, 0.044964, 6.28966], [2.902847, 0.044964, 14.675873], [5.724455, 3.118722, 6.28966], [5.724455, 3.118722, 14.675873], [5.724455, 3.118722, 23.062086], [1.352728, 1.618552, 24.779249], [1.351002, 1.638598, 32.764093], [1.349276, 1.658644, 40.748937], [4.27921, 1.355396, 25.344899], [4.277484, 1.375443, 33.329743], [4.275758, 1.395489, 41.314587], [4.279641, 1.350385, 0.286602], [1.615927, 4.550627, 24.771695], [1.614201, 4.570673, 32.756539], [1.612475, 4.590718, 40.741383], [4.54241, 4.287472, 25.337345], [4.540684, 4.307518, 33.322189], [4.538958, 4.327564, 41.307033], [4.542841, 4.28246, 0.279048], [0.408765, 0.083246, 27.079976], [0.407039, 0.103292, 35.06482], [0.405313, 0.123338, 43.049664], [2.499014, 3.062865, 27.062332], [2.497288, 3.082911, 35.047176], [2.495562, 3.102957, 43.03202], [1.333979, 1.631783, 29.353264], [1.332253, 1.651828, 37.338108], [1.330527, 1.671875, 45.322952], [4.27567, 1.350338, 28.737664], [4.273944, 1.370384, 36.722508], [4.272218, 1.39043, 44.707352], [1.617742, 4.575731, 29.363774], [1.616016, 4.595776, 37.348618], [1.61429, 4.615822, 45.333462], [4.559432, 4.294286, 28.748174], [4.557706, 4.314332, 36.733018], [4.55598, 4.334378, 44.717862], [5.486372, 5.822776, 23.036618], [5.484646, 5.842823, 31.021462], [5.48292, 5.862868, 39.006306], [5.481194, 5.882914, 46.99115], [3.394397, 2.863204, 31.039106], [3.392671, 2.88325, 39.02395], [3.390945, 2.903296, 47.008794], [-0.000431, 5.901012, 25.058297], [-0.002157, 5.921058, 33.043141], [-0.003883, 5.941104, 41.027985], [2.947569, 2.953012, 25.058297], [2.945843, 2.973058, 33.043141], [2.944117, 2.993104, 41.027985], [2.948, 2.948, 0.0], [-0.001294, 5.911034, 29.050719], [-0.00302, 5.93108, 37.035563], [-0.004746, 5.951126, 45.020407], [2.946706, 2.963034, 29.050719], [2.94498, 2.98308, 37.035563], [2.943254, 3.003126, 45.020407], [2.970894, 5.757236, 27.070999], [2.969168, 5.777282, 35.055843], [2.967442, 5.797329, 43.040687], [5.855666, 2.823192, 27.072325], [5.85394, 2.843238, 35.057169], [5.852214, 2.863283, 43.042013], [2.924244, 0.148786, 23.045595], [2.922518, 0.168832, 31.030439], [2.920792, 0.188878, 39.015283], [2.919066, 0.208924, 47.000127], [0.037745, 3.102877, 31.029113], [0.036019, 3.122923, 39.013957], [0.034293, 3.142969, 46.998801]]}, "structure_after_relaxing_A": {"symbols": ["O", "O", "O", "O", "O", "O", "O", "O", "O", "O", "O", "O", "O", "O", "O", "O", "O", "O", "O", "O", "O", "O", "O", "O", "O", "O", "O", "O", "O", "O", "O", "O", "O", "Zr", "Zr", "Zr", "Zr", "Zr", "Zr", "Zr", "Zr", "Zr", "Zr", "Zr", "Ba", "Ba", "Ba", "Pb", "Pb", "Pb", "Ba", "Ba", "Pb", "Pb", "Pb", "O", "O", "O", "O", "O", "O", "O", "O", "O", "O", "O", "O", "O", "O", "O", "O", "O", "O", "O", "O", "O", "O", "O", "O", "O", "O", "O", "O", "O", "O", "O", "O", "O", "O", "O", "O", "O", "O", "O", "Zr", "Zr", "Zr", "Sn", "Sn", "Sn", "Sn", "Sn", "Sn", "Sn", "Sn", "Sn", "Sn", "Sr", "Sr", "Sr", "Sr", "Sr", "Sr", "Sr", "Sr", "Sr", "Sr", "Sr", "Sr", "Sr"], "cell": [[5.896, 0.0, 0.0], [0.0, 5.896, 0.0], [-0.00561, 0.06515, 49.012829]], "positions": [[1.43663, 1.604519, 48.774216], [1.345693, 1.602285, 8.161794], [1.349071, 1.603017, 16.550693], [4.277226, 1.329272, 8.385639], [4.303099, 1.358385, 16.831081], [1.601101, 4.509111, -0.209153], [1.618774, 4.566728, 8.386787], [1.622451, 4.576321, 16.72023], [4.550307, 4.293715, 8.610633], [4.534713, 4.314619, 16.994114], [0.185082, -0.143085, 2.101525], [0.148348, 0.273035, 10.482766], [0.234519, 0.241009, 18.870399], [2.819102, 2.917572, 2.077909], [2.67568, 2.798966, 10.482766], [2.607047, 2.866985, 18.879261], [1.45076, 1.486459, 4.385637], [1.345693, 1.602285, 12.803739], [1.381044, 1.601001, 21.231476], [4.31014, 1.333281, 4.142992], [4.277226, 1.329272, 12.579893], [4.344802, 1.409085, 20.780277], [1.586097, 4.508635, 4.278973], [1.618774, 4.566728, 12.578746], [1.655648, 4.617986, 21.160712], [4.56418, 4.268352, 3.9796], [4.550307, 4.293715, 12.3549], [4.501096, 4.379432, 20.702885], [5.714565, 5.618023, 6.284463], [5.747652, 5.622965, 14.675873], [3.246323, 3.084184, 6.277289], [3.22032, 3.097034, 14.675873], [3.270017, 2.900056, 23.035178], [0.011795, 0.074591, 0.011921], [0.0, 5.896, 8.386213], [0.004871, 5.876237, 16.770047], [2.948, 2.948, 8.386213], [2.932173, 2.955678, 16.785133], [0.000513, 5.958653, 4.198546], [0.0, 5.896, 12.57932], [0.008008, 5.832496, 20.963134], [2.888539, 2.95503, 4.167381], [2.948, 2.948, 12.57932], [2.999352, 2.959261, 20.980903], [2.940573, 5.906122, 2.089955], [2.993153, 5.851036, 10.482766], [2.989936, 5.855241, 18.871336], [-0.177585, 3.262706, 2.108631], [0.171545, 2.777278, 10.482766], [0.119826, 2.681457, 18.850648], [2.904682, 0.047408, 6.294552], [2.902847, 0.044964, 14.675873], [5.682363, 3.175111, 6.265826], [5.724455, 3.118722, 14.675873], [5.978262, 2.681683, 22.996989], [1.366796, 1.612158, 24.761981], [1.351002, 1.638598, 32.764093], [1.349712, 1.658216, 40.745825], [4.285449, 1.35804, 25.335354], [4.277484, 1.375443, 33.329743], [4.275459, 1.394208, 41.316854], [4.326192, 1.374048, 0.139346], [1.660326, 4.590898, 24.812364], [1.614201, 4.570673, 32.756539], [1.61405, 4.59097, 40.75229], [4.525097, 4.312214, 25.348369], [4.540684, 4.307518, 33.322189], [4.539887, 4.326777, 41.3133], [4.543888, 4.289844, 0.26673], [0.405227, 0.108978, 27.068428], [0.407039, 0.103292, 35.06482], [0.401047, 0.143772, 43.055454], [2.499144, 3.038595, 27.055403], [2.497288, 3.082911, 35.047176], [2.499417, 3.084191, 43.038132], [1.329974, 1.631863, 29.350987], [1.332253, 1.651828, 37.338108], [1.31744, 1.682933, 45.351465], [4.271946, 1.34042, 28.741863], [4.273944, 1.370384, 36.722508], [4.258981, 1.376222, 44.753629], [1.626601, 4.580299, 29.350014], [1.616016, 4.595776, 37.348618], [1.622399, 4.62826, 45.317263], [4.570353, 4.28093, 28.734643], [4.557706, 4.314332, 36.733018], [4.560738, 4.332168, 44.719221], [5.530129, 6.059011, 23.01052], [5.487387, 5.835063, 31.018198], [5.48292, 5.862868, 39.006306], [5.517726, 5.831642, 47.00927], [3.392361, 2.866692, 31.036196], [3.392671, 2.88325, 39.02395], [3.364608, 2.976649, 47.015572], [-0.000741, 5.820982, 25.050829], [-0.002157, 5.921058, 33.043141], [-0.003291, 5.942392, 41.031018], [2.960226, 2.947058, 25.053032], [2.945843, 2.973058, 33.043141], [2.944975, 2.991002, 41.030532], [2.953151, 2.957508, 0.017312], [-0.001172, 5.90339, 29.04431], [-0.00302, 5.93108, 37.035563], [0.001641, 5.95023, 45.030228], [2.947717, 2.959604, 29.044894], [2.94498, 2.98308, 37.035563], [2.937115, 3.005032, 45.029745], [2.966053, 5.75992, 27.063709], [2.969168, 5.777282, 35.055843], [2.970236, 5.794584, 43.04712], [5.853024, 2.775149, 27.061023], [5.85394, 2.843238, 35.057169], [5.852097, 2.861117, 43.05389], [2.947639, 0.091463, 23.022824], [2.921995, 0.169797, 31.028071], [2.920792, 0.188878, 39.015283], [2.944408, 0.187123, 47.000381], [0.037728, 3.101751, 31.024233], [0.036019, 3.122923, 39.013957], [0.023218, 3.164903, 47.043207]]}}, "run_times": ["r²SCAN relaxation of a strained layer in the DFT code, 4 runs (20 atoms): 39 to 204 s each on 16 vCPUs (AMD EPYC, Intel Xeon).", "r²SCAN bands and permittivity of a strained layer in the DFT code, 2 runs (20 atoms): 88 to 271 s each on 16 vCPUs (AMD EPYC, Intel Xeon).", "r²SCAN, HSE06, dielectric-dependent hybrid and spin–orbit levels of a strained layer in the DFT code, 2 runs (20 atoms): 283 to 310 s each on 16 vCPUs (AMD EPYC, Intel Xeon).", "r²SCAN relaxation of the superlattice (120 atoms): 676 s on 16 vCPUs (Intel Xeon)."]}